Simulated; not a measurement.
{"formula": "Mn3V2Si3O12", "space_group": "P-1", "property": "band gap", "method": {"name": "HSE06, without phonons or spin–orbit coupling", "program": "dft", "known_error": "In our tests on 44 magnetic insulators of 3d metals, HSE06 missed the measured gap, mostly an edge of absorption, by 0.7 eV on average, and was usually too wide."}, "notes": ["Excitations within a partly filled d shell can absorb light far below this gap.", "The remaining notes are on the crystal's structure and ground state.", "r²SCAN+U can choose the wrong magnetic order, or give one to a crystal that really has none.", "With a U, an order of the d orbitals can distort a crystal far more than it really does."], "caution": "The crystal's structure or ground state is in some doubt; see the notes after the results.", "values": {"band_gap_eV": 2.99, "gap_type": "direct", "valence_top_at": "Γ", "conduction_bottom_at": "Γ", "least_direct_gap_eV": 2.99, "sizes_of_the_largest_moments_within_atomic_spheres_μB": {"Mn": 4.41, "V": 1.56}}, "structure": {"cell": {"a": 10.243, "b": 10.262, "c": 10.265, "alpha": 109.62, "beta": 109.26, "gamma": 109.45}, "sites": [["Mn", "2i", 0.1242, 0.374, 0.247], ["Mn", "2i", 0.1272, 0.7504, 0.3731], ["Mn", "2i", 0.2496, 0.6283, 0.8714], ["Mn", "2i", 0.2512, 0.1251, 0.3751], ["Mn", "2i", 0.3722, 0.1276, 0.7509], ["Mn", "2i", 0.3749, 0.2517, 0.1254], ["V", "1a", 0, 0, 0], ["V", "1b", 0, 0, 0.5], ["V", "1c", 0, 0.5, 0], ["V", "1d", 0.5, 0, 0], ["V", "1e", 0.5, 0.5, 0], ["V", "1f", 0.5, 0, 0.5], ["V", "1g", 0, 0.5, 0.5], ["V", "1h", 0.5, 0.5, 0.5], ["Si", "2i", 0.1254, 0.2501, 0.8752], ["Si", "2i", 0.126, 0.8753, 0.7509], ["Si", "2i", 0.2492, 0.8749, 0.1249], ["Si", "2i", 0.2497, 0.3748, 0.625], ["Si", "2i", 0.3748, 0.625, 0.2501], ["Si", "2i", 0.3749, 0.7491, 0.6246], ["O", "2i", 0.0145, 0.8941, 0.3073], ["O", "2i", 0.0147, 0.1189, 0.2078], ["O", "2i", 0.0879, 0.3946, 0.8793], ["O", "2i", 0.0887, 0.6944, 0.7119], ["O", "2i", 0.1051, 0.6924, 0.9855], ["O", "2i", 0.1059, 0.4134, 0.6205], ["O", "2i", 0.1205, 0.211, 0.0161], ["O", "2i", 0.1231, 0.9122, 0.6071], ["O", "2i", 0.1926, 0.6046, 0.4853], ["O", "2i", 0.1944, 0.5902, 0.2113], ["O", "2i", 0.2074, 0.0149, 0.1188], ["O", "2i", 0.2073, 0.1925, 0.5866], ["O", "2i", 0.2891, 0.9127, 0.3057], ["O", "2i", 0.2925, 0.38, 0.4856], ["O", "2i", 0.3057, 0.2882, 0.9098], ["O", "2i", 0.3082, 0.015, 0.8964], ["O", "2i", 0.3795, 0.4843, 0.2897], ["O", "2i", 0.38, 0.8932, 0.5865], ["O", "2i", 0.3939, 0.5135, 0.8073], ["O", "2i", 0.3937, 0.8794, 0.0869], ["O", "2i", 0.4112, 0.7883, 0.805], ["O", "2i", 0.4133, 0.6211, 0.1061], ["O", "2i", 0.4845, 0.1924, 0.6053], ["O", "2i", 0.4845, 0.2921, 0.3809]], "relaxed_in": "r²SCAN+U (U = 1.7 eV on Mn and 1 eV on V)", "starting_structure": "a calculated one from the Materials Project"}, "ground_state": {"method": "r²SCAN+U", "program": "dft", "energy_above_hull_meV_per_atom": 14, "band_gap_eV": 1.35, "magnetic_order": "ferromagnetic", "kind_of_order_is_decided_in_this_method": false}, "notes_on_the_results": {"notes": ["Both edges belong to the majority spin.", "The remaining notes are on the crystal's structure and ground state.", "The crystal's structure is within 0.1 Å of space group Ia-3d.", "The crystal's relaxation began in space group Ia-3d with 80 atoms in the primitive cell, and didn't keep that symmetry.", "The magnetic order is undecided, since the lowest states are too close to rank with confidence."]}, "run_times": {"this_property": ["HSE06 single point with band energies (80 atoms, 8 k-points, bands at 1 k-point, spin-polarised): 5.5 min on 32 vCPUs (Intel Xeon)."]}}